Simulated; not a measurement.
{"series": "Core levels of the products of the adsorption of NEt3 on the metals, nitrides and oxides that meet in selective deposition", "what_changes": "the surface", "about": "These values are gathered from the members' own records, and the series may have further members that aren't given here. A pair of members is compared in the methods that have both. The methods disagree on it if two put it in opposite orders, each by more than any stated margin, and it's otherwise too close to tell if one is within that margin. Signs are counted likewise. A percentage is null where the mean size is within the margin. Agreement between methods doesn't show that they're right.", "quantities": [{"quantity": "shift from free NEt3's N bonded to 3 C, in eV", "methods_and_checks": ["Plane-wave PAW DFT in VASP 6.6.1, as the difference of total energies with and without a core hole, corrected on a surface for the hole's periodic images. Each functional takes the same structure, which r²SCAN+rVV10 in our DFT code relaxed, mostly from a learned potential's proposal. Each element's binding energies are tied to one measured line, so the functionals' agreement on their size shows little, and it's their changes between members that test them. The runs have a frozen core, and on our test molecules r²SCAN's 2p shifts of Al, Si, P and S were on average 6 to 7% larger than all-electron PySCF's, by up to 0.6 eV, and some metals' were off by as large a share or more. A small shift whose initial- and final-state parts nearly cancel can be off by a larger one. A member with unlike atoms of an element gives the sort that its note names. Unless the quantity names an element, that atom can be of another element from one member to the next, as the one that binds comes first. Outside metals each face has its own zero, its vacuum level, so a change of binding energy between faces includes that of their potentials, and spectra wouldn't show it as it stands. Members can differ in their site and coverage, and their own records have the known errors."], "members": [{"member": "TiN(111), with a full layer of O in the places of the next N, and H on one O in three", "note": "1s of N in C6H16N (which has no bond to the surface), bonded to H and 3 C; counted from free NEt3's N bonded to 3 C; its own record has a doubt; its sort is unchecked against measurements. With a hole in every cell the work function is under 2 eV, so the species probably draws too many electrons.", "r²SCAN": 2.09, "RPBE": 1.85, "PBEsol": 1.93}, {"member": "amorphous SiO₂ with 4.1 OH per nm²", "note": "1s of N in C6H16N (which has no bond to the surface), bonded to H and 3 C; counted from free NEt3's N bonded to 3 C; its sort is unchecked against measurements", "r²SCAN": 2.74, "HSE06": 2.83, "PBEsol": 2.63}], "agreement": {"margin": 0.1, "all methods": {"on_each_member's_sign": {"agree": 2, "disagree": 0}, "on_each_pair's_order": {"agree": 1, "disagree": 0}}, "PBEsol against r²SCAN": {"on_each_member's_sign": {"agree": 2, "disagree": 0}, "on_each_pair's_order": {"agree": 1, "disagree": 0}, "mean_difference": -0.135, "mean_absolute_difference_as_percent_of_the_mean_size": 5.6, "mean_absolute_difference_in_changes_between_members_as_percent_of_their_mean_size": 7.7}}}, {"quantity": "shift from free NEt3's C bonded to 2 H, N and C, in eV", "methods_and_checks": ["Plane-wave PAW DFT in VASP 6.6.1, as the difference of total energies with and without a core hole, corrected on a surface for the hole's periodic images. Each functional takes the same structure, which r²SCAN+rVV10 in our DFT code relaxed, mostly from a learned potential's proposal. Each element's binding energies are tied to one measured line, so the functionals' agreement on their size shows little, and it's their changes between members that test them. The runs have a frozen core, and on our test molecules r²SCAN's 2p shifts of Al, Si, P and S were on average 6 to 7% larger than all-electron PySCF's, by up to 0.6 eV, and some metals' were off by as large a share or more. A small shift whose initial- and final-state parts nearly cancel can be off by a larger one. A member with unlike atoms of an element gives the sort that its note names. Unless the quantity names an element, that atom can be of another element from one member to the next, as the one that binds comes first. Outside metals each face has its own zero, its vacuum level, so a change of binding energy between faces includes that of their potentials, and spectra wouldn't show it as it stands. Members can differ in their site and coverage, and their own records have the known errors."], "members": [{"member": "TiN(111), with a full layer of O in the places of the next N, and H on one O in three", "note": "1s of C in C6H16N (which has no bond to the surface), bonded to 2 H, N and C; counted from free NEt3's C bonded to 2 H, N and C; its own record has a doubt; its sort is unchecked against measurements. With a hole in every cell the work function is under 2 eV, so the species probably draws too many electrons.", "r²SCAN": 0.32, "RPBE": 0.07, "PBEsol": 0.19}, {"member": "amorphous SiO₂ with 4.1 OH per nm²", "note": "1s of C in C6H16N (which has no bond to the surface), bonded to 2 H, N and C; counted from free NEt3's C bonded to 2 H, N and C; its sort is unchecked against measurements", "r²SCAN": 0.75, "HSE06": 0.78, "PBEsol": 0.64}], "agreement": {"margin": 0.1, "all methods": {"on_each_member's_sign": {"agree": 1, "disagree": 0, "too_close_to_tell": 1}, "on_each_pair's_order": {"agree": 1, "disagree": 0}}, "PBEsol against r²SCAN": {"on_each_member's_sign": {"agree": 2, "disagree": 0}, "on_each_pair's_order": {"agree": 1, "disagree": 0}, "mean_difference": -0.12, "mean_absolute_difference_as_percent_of_the_mean_size": 22.4, "mean_absolute_difference_in_changes_between_members_as_percent_of_their_mean_size": 4.7}}}, {"quantity": "shift from free NEt3's C bonded to 3 H and C, in eV", "methods_and_checks": ["Plane-wave PAW DFT in VASP 6.6.1, as the difference of total energies with and without a core hole, corrected on a surface for the hole's periodic images. Each functional takes the same structure, which r²SCAN+rVV10 in our DFT code relaxed, mostly from a learned potential's proposal. Each element's binding energies are tied to one measured line, so the functionals' agreement on their size shows little, and it's their changes between members that test them. The runs have a frozen core, and on our test molecules r²SCAN's 2p shifts of Al, Si, P and S were on average 6 to 7% larger than all-electron PySCF's, by up to 0.6 eV, and some metals' were off by as large a share or more. A small shift whose initial- and final-state parts nearly cancel can be off by a larger one. A member with unlike atoms of an element gives the sort that its note names. Unless the quantity names an element, that atom can be of another element from one member to the next, as the one that binds comes first. Outside metals each face has its own zero, its vacuum level, so a change of binding energy between faces includes that of their potentials, and spectra wouldn't show it as it stands. Members can differ in their site and coverage, and their own records have the known errors."], "members": [{"member": "TiN(111), with a full layer of O in the places of the next N, and H on one O in three", "note": "1s of C in C6H16N (which has no bond to the surface), bonded to 3 H and C; counted from free NEt3's C bonded to 3 H and C; its own record has a doubt; its sort is unchecked against measurements. With a hole in every cell the work function is under 2 eV, so the species probably draws too many electrons.", "r²SCAN": -0.36, "RPBE": -0.63, "PBEsol": -0.46}, {"member": "amorphous SiO₂ with 4.1 OH per nm²", "note": "1s of C in C6H16N (which has no bond to the surface), bonded to 3 H and C; counted from free NEt3's C bonded to 3 H and C; its sort is unchecked against measurements", "r²SCAN": 0.49, "HSE06": 0.5, "PBEsol": 0.42}], "agreement": {"margin": 0.1, "all methods": {"on_each_member's_sign": {"agree": 2, "disagree": 0}, "on_each_pair's_order": {"agree": 1, "disagree": 0}}, "PBEsol against r²SCAN": {"on_each_member's_sign": {"agree": 2, "disagree": 0}, "on_each_pair's_order": {"agree": 1, "disagree": 0}, "mean_difference": -0.085, "mean_absolute_difference_as_percent_of_the_mean_size": 20.0, "mean_absolute_difference_in_changes_between_members_as_percent_of_their_mean_size": 3.5}}}]}